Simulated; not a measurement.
{"formula": "LaRuSn3", "space_group": "Pm-3n", "property": "pair of antisites", "of": {"defect": "La and Sn on each other's sites", "charge": 0}, "method": {"name": "r²SCAN supercell, relaxed in a fixed cell", "program": "dft", "known_error": "It wasn't checked against measurement; in our tests larger cells changed it by up to 0.52 eV, and may change it by more where the two atoms aren't neighbours or leave their sites."}, "notes": ["Two nearby atoms of unlike elements, from among La, Ru and Sn, were exchanged in a supercell of 80 atoms that repeats every 13.9 Å, and all atoms were relaxed in the fixed cell.", "An element's sites are numbered in the order in which the structure lists them.", "The values leave out spin–orbit coupling."], "structure": {"cell": {"a": 9.822}, "sites": [["La", "2a", 0, 0, 0], ["La", "6c", 0.25, 0, 0.5], ["Ru", "8e", 0.25, 0.25, 0.25], ["Sn", "24k", 0, 0.1582, 0.3162]], "relaxed_in": "r²SCAN", "starting_structure": "a measured one from the Crystallography Open Database"}, "values": {"energy_to_exchange_two_nearby_atoms_eV": 1.23}, "ground_state": {"method": "r²SCAN", "program": "dft", "energy_above_hull_meV_per_atom": 0, "magnetic_order": "none"}, "notes_on_the_results": {"notes": ["The cheapest pair that stays exchanged is La1–Sn (3.47 Å), whose exchange takes 1.23 eV.", "The mean distance to the atoms that were nearest to each site goes from 3.47 to 3.27 Å with Sn on La1's site (1 La and 11 Sn, which end at 3.14 to 3.62 Å) and from 2.70 to 2.79 Å with La on Sn's site (2 Ru).", "A learned potential (PET-OMat) gave DFT its first guesses, and found no other low minimum by pushing the atoms around this pair, leaving aside any in which it goes back. Also relaxed: La2–Ru (6.01 Å), 5.20 eV higher. La2–Ru (3.47 Å) doesn't count, since on relaxing one of the two atoms goes back to its own site. Further pairs were relaxed only with that potential, which puts La2–Sn (3.42 Å), Ru–Sn (2.70 Å) and La1–Ru (4.25 Å) higher, though it can misrank them."]}, "run_times": {"this_property": ["The learned potential PET-OMat, relaxations of a supercell with an antisite pair, 2 runs (80 atoms): 48 s (5 defect positions) and 2.1 min (1 defect position) on 16 vCPUs (AMD EPYC).", "r²SCAN relaxation in a fixed cell, 5 runs (80 atoms, 2×2×2 k-mesh): from 86 s (8 steps) to 5.2 min (25 steps) on 16 vCPUs (AMD EPYC), summing to 14 min.", "r²SCAN single point, 9 runs: from 44 s (40 atoms, 250 k-points) to 13 min (80 atoms, 5×5×5 k-mesh) on 16 vCPUs (AMD EPYC), summing to 33 min.", "r²SCAN single point (40 atoms, 16 k-points): 23 s on 4 vCPUs (AMD EPYC).", "Together these used 13 vCPU-hours.", "Its runs, timed or not, include those on the perfect crystal."]}}